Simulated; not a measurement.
{"formula": "SnS2", "space_group": "Fd-3m", "property": "vacancy", "of": {"defect": "S vacancy", "charge": 0}, "method": {"name": "r²SCAN supercell, relaxed in a fixed cell", "program": "dft", "known_error": "In 25 pure metals the vacancy's energy was 0.3 eV from the measured one on average and up to 1.1 eV off, and five vacancies other than O's in compounds with a gap were 0.2 to 1.1 eV too low; no alloy or metallic compound was checked, and of magnetic compounds only two oxides, whose O vacancies were 0.3 and 0.9 eV too high."}, "notes": ["It is in a supercell of 60 atoms that repeats every 10.4 Å.", "In the compound the chemical potential of S is at most its element's, and wherever it is lower, the vacancy costs less by as much.", "Only the neutral defect was calculated, though in a crystal with a gap a charged one may cost less.", "The values leave out spin–orbit coupling.", "The remaining notes are on the crystal's structure and ground state.", "The gap in r²SCAN is typically 20 to 30% too narrow, by our tests."], "caution": "Some of these results are doubtful; see the notes after them.", "values": {"formation_energy_with_its_atom_put_in_its_element_eV": 2.07, "element_as": "orthorhombic S₈ (space group Fddd)", "change_of_net_moment_muB": 0.0}, "structure": {"origin_choice": 2, "cell": {"a": 10.44}, "sites": [["Sn", "16c", 0, 0, 0], ["S", "32e", 0.2469, 0.2469, 0.2469]], "relaxed_in": "r²SCAN", "starting_structure": "a calculated one from the Materials Project"}, "ground_state": {"method": "r²SCAN", "program": "dft", "energy_above_hull_meV_per_atom": 0, "magnetic_order": "none"}, "notes_on_the_results": {"notes": ["With no atom moved, it would take 2.57 eV in a run without spin, and perhaps far less with spin.", "Relaxing moves the nearest atoms: 3 Sn by between 0.38 Å inwards and 0.36 Å outwards.", "The crystal's gap in r²SCAN is 1.53 eV, and the vacancy leaves 2.0 electrons in it, about 0.9 eV above the valence band.", "A learned potential (PET-OMat) gave DFT its first guess. It also pushed the atoms around this vacancy to look for other minima, and the lowest that it reached in that way led DFT to the form that counts. Such a search can miss a still lower one. Also relaxed: the same site from its first guess, 0.16 eV higher (its largest move is Sn's 0.29 Å and its highest filled level lies about 1.5 eV above the valence band)."]}, "run_times": {"this_property": ["The learned potential PET-OMat, relaxations of a supercell with a vacancy (59 atoms, 1 defect position): 46 s on 16 vCPUs (AMD EPYC).", "r²SCAN relaxation in a fixed cell, 3 runs (4 k-points): from 11 s (59 atoms, 5 steps) to 31 s (59 atoms, 6 steps) on 16 vCPUs, summing to 72 s.", "r²SCAN single point, 6 runs (59 atoms): from 14 s (4 k-points, spin-polarised) to 67 s (3×3×3 k-mesh) on 16 vCPUs, summing to 3.6 min.", "r²SCAN single point, 2 runs (12 atoms): 10 s (20 k-points) and 20 s (135 k-points) on 4 vCPUs (Intel Xeon).", "Together these used 91 vCPU-minutes.", "Its runs, timed or not, include those on the perfect crystal, but not any shared ones behind its element's energy."]}}